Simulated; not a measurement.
{"formula": "LiTbO2", "space_group": "Pnma", "property": "refractive index and optical absorption", "method": {"name": "r²SCAN by independent particles, moved to HSE06's gap, without excitons, local fields, phonons or spin–orbit coupling", "program": "our DFT code"}, "notes": ["The 4f electrons of Tb are held in the core, so every transition from or to them is missing, and the real crystal can absorb light below these onsets.", "The onsets share the error of HSE06's gap. In our tests on 19 crystals other than halides to which it gave over 6 eV, HSE06 missed the measured gap, mostly an edge of absorption, by 0.65 eV on average, and was usually too narrow.", "The remaining notes are on the crystal's structure and ground state.", "Tb is calculated as trivalent, with its 4f electrons held in the core, so their moment and levels are left out. Its PAW file is pslibrary's, regenerated with an added f projector that was set by agreement with VASP.", "The gap in r²SCAN is usually too narrow, but the 4f levels that are left out, above all Pr's and Tb's, can really lie inside a wide gap, and make the real one narrower still."], "caution": "The crystal's structure or ground state is in some doubt; see the notes after the results.", "structure": {"cell": {"a": 11.23, "b": 3.39, "c": 5.283}, "sites": [["Li", "4c", 0.0657, 0.25, 0.0961], ["Tb", "4c", 0.3596, 0.25, 0.0453], ["O", "4c", 0.0268, 0.25, 0.743], ["O", "4c", 0.2036, 0.25, 0.3029]], "relaxed_in": "r²SCAN", "starting_structure": "a calculated one from the Materials Project"}, "values": {"refractive_index_at_long_wavelengths": 1.84, "electronic_permittivity": 3.4, "refractive_index_at_589_nm": 1.87, "refractive_index_at_589_nm_by_polarisation": {"along a": 1.87, "along b": 1.91, "along c": 1.84}, "birefringence_at_long_wavelengths": 0.069, "birefringence_at_589_nm": 0.074, "abbe_number": 45, "onset_of_direct_absorption_at_1_per_μm_eV": 6.32, "onset_above_band_gap_eV": 0.09, "onset_of_direct_absorption_at_10_per_μm_eV": 6.7, "direct_absorption_at_589_nm_per_μm": 0, "efficiency_of_an_ideal_solar_cell_0.5_μm_thick_by_direct_absorption_percent": 0.0}, "ground_state": {"method": "r²SCAN", "program": "our DFT code", "energy_above_hull_meV_per_atom": 0, "magnetic_order_without_4f_moments": "none"}, "notes_on_the_results": {"notes": ["Every transition is moved up by 1.01 eV, which makes the least direct gap 6.25 eV, as in HSE06. That is also its band gap, to within 0.02 eV.", "The transition across r²SCAN's least direct gap, at Γ, is forbidden or nearly so: its Kane energy 2|p|²/m is under 0.01 eV. The first transition at that point whose mean Kane energy is 1 eV or more lies 0.09 eV higher.", "The polarisations' onsets lie close together: their spread, from where one reaches 1 per μm to where all do, is 0.04 eV.", "Up to 13 eV, the mean ε₂, smoothed, has peaks of 3.8 at 7.2 eV, 5.2 at 8.9 eV and 4.1 at 12.7 eV.", "The remaining notes are on the crystal's structure and ground state.", "Only estimates put some other structures of this formula higher, so one may still be lower. They rest on stored DFT results in VASP's r²SCAN, shifted by a fit to the scale of our DFT code's r²SCAN. Only the shift depends on structures that a learned potential relaxed."], "on_the_method": {"known_error": "We have no test with 4f electrons held in the core, and in our tests on 54 other crystals with direct gaps over 1.2 eV, it missed the refractive index measured below the gap by 3% on average."}}, "run_times": {"this_property": ["Our DFT code, HSE06 single point with band energies (16 atoms, 24 k-points, bands at 7 k-points): 99 s on 16 vCPUs (Intel Xeon).", "Our DFT code, r²SCAN single point with independent-particle optics, 2 runs (16 atoms, 80 k-points): 15 s (1 k-point for the optics, 50 empty bands) and 6.3 min (66 empty bands) on 4 vCPUs.", "Together these used 53 vCPU-minutes."]}}